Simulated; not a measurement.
{"formula": "Bi2NiRhO6", "space_group": "P2_1/c", "property": "orbital make-up of the electronic states", "method": {"name": "r²SCAN+U (U = 2.4 eV on Ni), with Löwdin's projections of the states", "program": "our DFT code", "known_error": "In our tests on eleven compounds of Cr to Ni, VASP's U, which acts on other orbitals than our DFT code's, gave the d states 1 to 9 points more of the valence edge, in one made the lowest empty state another band's, and moved the d states' centre up by up to 0.4 eV and the anion's p down by up to 0.6 in the five where those were compared, while another choice of orbitals often changes a share by 10 to 60% of itself."}, "notes": ["Our DFT code projects the states on free atoms' orbitals, made orthogonal by Löwdin's method, and our own script averages over energy, so counts and shares are approximate.", "A shell's centre is the mean energy of the middle 80% of its filled states, over all its element's atoms, and its marks are the means around their 10% and 90% points. Its count includes its share of the bonds, so a formally empty shell has one too.", "What a shell has below the lowest energy that is counted, as in the 2s bands of N, O and F, is left out, so its count can be short.", "Energies are from the Fermi level, and states are counted down to −12 eV, or −17 for Bi 6s. A shell may have gaps between its marks, so its centre is a mean and needn't be a level. Weight in a distant band can pull a mark far out, and the centre too.", "The U lowers the filled states of the shell that it acts on and raises the empty ones, so these figures depend on its size.", "Densities of states are of both spins, and are converged to about 5%, except beside narrow peaks and in dips. Those at the Fermi level are averaged over about 0.1 eV, so beside a steep edge they take in its tail.", "The rest of the states lies in shells that aren't named, such as most elements' outer s, or in no orbital, as between the atoms. Most metals' empty p shells aren't projected on, so their neighbours' counts and shares take in part of that weight.", "These states are calculated without spin–orbit coupling, which would split Bi 6p.", "The remaining notes are on the crystal's structure and ground state.", "r²SCAN+U can choose the wrong magnetic order, or give one to a crystal that really has none."], "caution": "The crystal's structure or ground state is in some doubt; see the notes after the results.", "structure": {"cell": {"a": 5.425, "b": 5.728, "c": 9.529, "beta": 125.43}, "sites": [["Bi", "4e", 0.2285, 0.0614, 0.7371], ["Ni", "2a", 0, 0, 0], ["Rh", "2d", 0.5, 0, 0.5], ["O", "4e", 0.1475, 0.1815, 0.4671], ["O", "4e", 0.246, 0.7121, 0.4398], ["O", "4e", 0.3593, 0.039, 0.2539]], "relaxed_in": "r²SCAN+U (U = 2.4 eV on Ni)", "starting_structure": "a calculated one from the Alexandria database"}, "values": {"filled_shells": {"Bi 6s": {"electrons_per_atom": 1.8, "centre_eV": -8.96, "lower_mark_eV": -10.8, "upper_mark_eV": -1.6}, "Bi 6p": {"electrons_per_atom": 1.3, "centre_eV": -4.67, "lower_mark_eV": -6.6, "upper_mark_eV": -1.5}, "Ni 3d": {"electrons_per_atom": 8.2, "centre_eV": -3.77, "lower_mark_eV": -6.3, "upper_mark_eV": -2.0}, "Rh 4d": {"electrons_per_atom": 7.1, "centre_eV": -3.04, "lower_mark_eV": -6.4, "upper_mark_eV": -0.4}, "O 2p": {"electrons_per_atom": 5.0, "centre_eV": -3.79, "lower_mark_eV": -6.6, "upper_mark_eV": -1.3}}, "states_at_the_fermi_level_per_eV_per_atom": 0.24, "mean_states_per_eV_per_atom_in_ranges_from_the_fermi_level": {"−1.5 to 0 eV": 0.48, "−0.3 to 0 eV": 0.48, "0 to 0.3 eV": 0.26, "0 to 1.5 eV": 0.067}, "shares_at_the_fermi_level_percent": {"O 2p": 49, "Rh 4d": 38, "Bi 6s": 6, "Bi 6p": 3, "Ni 3d": 2, "the rest": 2}, "states_at_the_fermi_level_per_eV_per_atom_of_its_element": {"Bi 6s": 0.072, "Bi 6p": 0.039, "Ni 3d": 0.049, "Rh 4d": 0.92, "O 2p": 0.2}}, "ground_state": {"method": "r²SCAN+U", "program": "our DFT code", "energy_above_hull_meV_per_atom": 45, "magnetic_order": "ferrimagnetic"}, "notes_on_the_results": {"notes": ["Within 1.5 eV of the Fermi level the density of states, per eV and atom and averaged over about 0.1 eV, is highest (0.57) at −0.50 eV. Unaveraged, it is under 0.002, as in a gap or a very light band, from about +0.48 to +1.68 eV.", "The remaining notes are on the crystal's structure and ground state.", "The electrons with a U may settle in several states, and this is the lowest that a search found in this cell.", "The crystal comes out as a metal with its U, which suits insulators: a U favours moments, and an order of charges or orbitals that would open a gap can be missed."]}, "run_times": {"this_property": ["Our DFT code, r²SCAN+U single point with density of states (20 atoms, 210 k-points, 1,296-point k-mesh for the density of states, spin-polarised): 6.5 min on 16 vCPUs (Intel Xeon)."]}}